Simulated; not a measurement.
{"material": "amorphous Al₀.₈Si₀.₂O₀.₉₇N₀.₄₂ on GaN", "family": "amorphous insulators on GaN and silicon carbide", "design": {"channel": "GaN", "host": "Al", "guest": "Si", "share": 0.2, "nitrogen": 0.3}, "what": "one periodic stack of amorphous Al₀.₈Si₀.₂O₀.₉₇N₀.₄₂ and GaN(0001), with two interfaces", "formula": "Al46Ga120H18N146O61Si11", "method": "Quenched from the melt with the learned potential PET-MAD, and partly relaxed in r²SCAN with the channel's inner planes held. The barriers use this stack's line-up, HSE06 edges for the channel, and dielectric-dependent PBE0 edges for the vibrating glass. The channel is two mirrored halves, whose backs are capped with hydrogen and face each other across a gap.", "check_against_measurements": {"summary": "Barriers for holes were compared with 18 photoemission values from three groups, mostly of simple oxides on GaN. A change of insulator within one group's values was 0.63 eV off, against 1.03 eV for predicting no change, but among the metal oxides alone it was hardly better than predicting no change. Barriers for electrons failed the same check (1.6 eV off, no better than no change), and oxynitrides, the interface's own dipole and the other properties are unchecked.", "properties": {"barrier for holes": {"bar": "missed, with an error in a change of 0.63 eV, where 0.5 was allowed and predicting no change gives 1.03", "least_change_taken_as_resolved": "0.65 eV"}}, "failed": {"barrier for electrons": "an error in a change of 1.63 eV, against a bar of 0.50 and 1.60 for predicting no change"}}, "known_limit": "Against 12 measured cases on GaN and SiC, ten of this method's conduction edges were within about 0.8 eV, as often high as low. MgO's was about 3 eV too low, and that of an oxide of Al and Ti 1.5 eV too high. So a change in the barrier for electrons between insulators was no better than predicting none.", "caveats": ["By our own rule, a cell is partly crystallised if its cations' strongest Bragg peak is over half a perfect crystal's. Glassy ones have 0.15 to 0.4 of it, and some lie between.", "The hybrid's gaps of these glasses can miss those of real films by about 2 eV either way. Silica's is 9.9 eV against a measured 8.9 (Afanas'ev and Stesmans, 2000), and MgO's barriers on GaN are 2.3 eV for holes and 0.1 for electrons, against a measured 1.2 and 2.8 (Supardan and colleagues, 2019)."], "against_photoemission": "This very pair wasn't compared. In the check's Al₂O₃ on GaN, the insulator's conduction edge over the channel's valence edge is 0.13 eV above the median of 3 series of measurements (whose values span 0.8 eV), and the barrier for holes is within 0.1 eV of the median of 2 series of measurements (whose values span 0.8 eV). Nitrogen moves the valence edge, and this design may miss by another amount.", "quench_ps": 13.8, "partly_crystallised": false, "strongest_bragg_peak_of_the_cations": 0.302, "barriers_ev": {"electrons": 1.854, "holes": 0.899}, "r2scan_gap_at_one_k_point_ev": 0.992, "largest_force_left_ev_angstrom": 0.09, "structure_from_learned_potential": {"lattice_angstrom": [[9.567, 5.524, 0.0], [-9.567, 5.524, 0.0], [0.0, 0.0, 46.419]], "sites_fractional": [["Ga", 0.997, 0.5037, 0.6047], ["Ga", 0.1609, 0.8345, 0.6035], ["Ga", 0.991, 0.0019, 0.605], ["Ga", 0.1531, 0.3349, 0.6067], ["Ga", 0.3303, 0.6653, 0.6043], ["Ga", 0.3245, 0.1736, 0.607], ["Ga", 0.493, 0.4981, 0.6051], ["Ga", 0.6618, 0.8318, 0.6035], ["Ga", 0.4935, 0.0003, 0.6045], ["Ga", 0.6517, 0.3322, 0.6052], ["Ga", 0.8293, 0.6657, 0.6045], ["Ga", 0.8202, 0.1681, 0.6036], ["N", 0.1639, 0.6689, 0.5902], ["N", 0.3275, 0.0035, 0.5924], ["N", 0.1547, 0.168, 0.5914], ["N", 0.3234, 0.4963, 0.5908], ["N", 0.496, 0.8344, 0.5906], ["N", 0.49, 0.3332, 0.5892], ["N", 0.6641, 0.6668, 0.5905], ["N", 0.8253, 0.0024, 0.5912], ["N", 0.6552, 0.1665, 0.5905], ["N", 0.8262, 0.4967, 0.5914], ["N", 0.9959, 0.8376, 0.591], ["N", 0.9885, 0.3336, 0.5907], ["Ga", 0.1665, 0.6666, 0.5483], ["Ga", 0.3328, 0.0014, 0.5492], ["Ga", 0.1658, 0.1675, 0.5494], ["Ga", 0.3321, 0.4987, 0.549], ["Ga", 0.4994, 0.8334, 0.5485], ["Ga", 0.4986, 0.3333, 0.5484], ["Ga", 0.6661, 0.6658, 0.5486], ["Ga", 0.8327, 0.0004, 0.5486], ["Ga", 0.665, 0.1671, 0.5484], ["Ga", 0.8321, 0.4989, 0.549], ["Ga", 0.9994, 0.8342, 0.5486], ["Ga", 0.9994, 0.3336, 0.5487], ["N", 0.0, 0.5, 0.5347], ["N", 0.1667, 0.8333, 0.5347], ["N", 0.0, 0.0, 0.5347], ["N", 0.1667, 0.3333, 0.5347], ["N", 0.3333, 0.6667, 0.5347], ["N", 0.3333, 0.1667, 0.5347], ["N", 0.5, 0.5, 0.5347], ["N", 0.6667, 0.8333, 0.5347], ["N", 0.5, 0.0, 0.5347], ["N", 0.6667, 0.3333, 0.5347], ["N", 0.8333, 0.6667, 0.5347], ["N", 0.8333, 0.1667, 0.5347], ["Ga", 0.0, 0.5, 0.4925], ["Ga", 0.1667, 0.8333, 0.4925], ["Ga", 0.0, 0.0, 0.4925], ["Ga", 0.1667, 0.3333, 0.4925], ["Ga", 0.3333, 0.6667, 0.4925], ["Ga", 0.3333, 0.1667, 0.4925], ["Ga", 0.5, 0.5, 0.4925], ["Ga", 0.6667, 0.8333, 0.4925], ["Ga", 0.5, 0.0, 0.4925], ["Ga", 0.6667, 0.3333, 0.4925], ["Ga", 0.8333, 0.6667, 0.4925], ["Ga", 0.8333, 0.1667, 0.4925], ["N", 0.1667, 0.6667, 0.4787], ["N", 0.3333, 1.0, 0.4787], ["N", 0.1667, 0.1667, 0.4787], ["N", 0.3333, 0.5, 0.4787], ["N", 0.5, 0.8333, 0.4787], ["N", 0.5, 0.3333, 0.4787], ["N", 0.6667, 0.6667, 0.4787], ["N", 0.8333, 1.0, 0.4787], ["N", 0.6667, 0.1667, 0.4787], ["N", 0.8333, 0.5, 0.4787], ["N", 0.0, 0.8333, 0.4787], ["N", 1.0, 0.3333, 0.4787], ["Ga", 0.1667, 0.6667, 0.4366], ["Ga", 0.3333, 1.0, 0.4366], ["Ga", 0.1667, 0.1667, 0.4366], ["Ga", 0.3333, 0.5, 0.4366], ["Ga", 0.5, 0.8333, 0.4366], ["Ga", 0.5, 0.3333, 0.4366], ["Ga", 0.6667, 0.6667, 0.4366], ["Ga", 0.8333, 1.0, 0.4366], ["Ga", 0.6667, 0.1667, 0.4366], ["Ga", 0.8333, 0.5, 0.4366], ["Ga", 0.0, 0.8333, 0.4366], ["Ga", 1.0, 0.3333, 0.4366], ["N", 0.0, 0.5, 0.4228], ["N", 0.1667, 0.8333, 0.4228], ["N", 0.0, 0.0, 0.4228], ["N", 0.1667, 0.3333, 0.4228], ["N", 0.3333, 0.6667, 0.4228], ["N", 0.3333, 0.1667, 0.4228], ["N", 0.5, 0.5, 0.4228], ["N", 0.6667, 0.8333, 0.4228], ["N", 0.5, 0.0, 0.4228], ["N", 0.6667, 0.3333, 0.4228], ["N", 0.8333, 0.6667, 0.4228], ["N", 0.8333, 0.1667, 0.4228], ["Ga", 0.0, 0.5, 0.3806], ["Ga", 0.1667, 0.8333, 0.3806], ["Ga", 0.0, 0.0, 0.3806], ["Ga", 0.1667, 0.3333, 0.3806], ["Ga", 0.3333, 0.6667, 0.3806], ["Ga", 0.3333, 0.1667, 0.3806], ["Ga", 0.5, 0.5, 0.3806], ["Ga", 0.6667, 0.8333, 0.3806], ["Ga", 0.5, 0.0, 0.3806], ["Ga", 0.6667, 0.3333, 0.3806], ["Ga", 0.8333, 0.6667, 0.3806], ["Ga", 0.8333, 0.1667, 0.3806], ["N", 0.1667, 0.6667, 0.3668], ["N", 0.3333, 1.0, 0.3668], ["N", 0.1667, 0.1667, 0.3668], ["N", 0.3333, 0.5, 0.3668], ["N", 0.5, 0.8333, 0.3668], ["N", 0.5, 0.3333, 0.3668], ["N", 0.6667, 0.6667, 0.3668], ["N", 0.8333, 1.0, 0.3668], ["N", 0.6667, 0.1667, 0.3668], ["N", 0.8333, 0.5, 0.3668], ["N", 0.0, 0.8333, 0.3668], ["N", 1.0, 0.3333, 0.3668], ["H", 0.3333, 1.0, 0.3449], ["H", 0.1667, 0.1667, 0.3449], ["H", 0.3333, 0.5, 0.3449], ["H", 0.5, 0.8333, 0.3449], ["H", 0.6667, 0.6667, 0.3449], ["H", 0.6667, 0.1667, 0.3449], ["H", 0.8333, 0.5, 0.3449], ["H", 0.0, 0.8333, 0.3449], ["H", 1.0, 0.3333, 0.3449], ["Ga", 0.0103, 0.5011, 0.0004], ["Ga", 0.1761, 0.839, 0.9997], ["Ga", 0.006, 0.9993, 0.9979], ["Ga", 0.1704, 0.3299, 0.9989], ["Ga", 0.3423, 0.6746, 0.0019], ["Ga", 0.3382, 0.1676, 0.0019], ["Ga", 0.514, 0.5054, 0.001], ["Ga", 0.6761, 0.8423, 0.0014], ["Ga", 0.5051, 0.0057, 0.0005], ["Ga", 0.6757, 0.3358, 0.0007], ["Ga", 0.8459, 0.6711, 0.0008], ["Ga", 0.8449, 0.1716, 0.9995], ["N", 0.1726, 0.6702, 0.0141], ["N", 0.3396, 0.0014, 0.0154], ["N", 0.1703, 0.1668, 0.0137], ["N", 0.3411, 0.5016, 0.0128], ["N", 0.5079, 0.8401, 0.0148], ["N", 0.5091, 0.3369, 0.0135], ["N", 0.6783, 0.6739, 0.0132], ["N", 0.8429, 0.0062, 0.0143], ["N", 0.6752, 0.1693, 0.0133], ["N", 0.841, 0.5012, 0.014], ["N", 0.0097, 0.8363, 0.0142], ["N", 0.0082, 0.3354, 0.0145], ["Ga", 0.1669, 0.6675, 0.0561], ["Ga", 0.3337, 0.9994, 0.0566], ["Ga", 0.166, 0.1663, 0.0556], ["Ga", 0.3335, 0.4994, 0.0555], ["Ga", 0.5011, 0.8345, 0.0565], ["Ga", 0.5012, 0.3336, 0.0561], ["Ga", 0.6685, 0.6681, 0.056], ["Ga", 0.8355, 0.0015, 0.0559], ["Ga", 0.668, 0.1666, 0.0558], ["Ga", 0.8345, 0.5002, 0.0561], ["Ga", 0.0018, 0.8346, 0.0559], ["Ga", 0.0009, 0.3333, 0.0561], ["N", 0.0, 0.5, 0.0697], ["N", 0.1667, 0.8333, 0.0697], ["N", 0.0, 0.0, 0.0697], ["N", 0.1667, 0.3333, 0.0697], ["N", 0.3333, 0.6667, 0.0697], ["N", 0.3333, 0.1667, 0.0697], ["N", 0.5, 0.5, 0.0697], ["N", 0.6667, 0.8333, 0.0697], ["N", 0.5, 0.0, 0.0697], ["N", 0.6667, 0.3333, 0.0697], ["N", 0.8333, 0.6667, 0.0697], ["N", 0.8333, 0.1667, 0.0697], ["Ga", 0.0, 0.5, 0.1119], ["Ga", 0.1667, 0.8333, 0.1119], ["Ga", 0.0, 0.0, 0.1119], ["Ga", 0.1667, 0.3333, 0.1119], ["Ga", 0.3333, 0.6667, 0.1119], ["Ga", 0.3333, 0.1667, 0.1119], ["Ga", 0.5, 0.5, 0.1119], ["Ga", 0.6667, 0.8333, 0.1119], ["Ga", 0.5, 0.0, 0.1119], ["Ga", 0.6667, 0.3333, 0.1119], ["Ga", 0.8333, 0.6667, 0.1119], ["Ga", 0.8333, 0.1667, 0.1119], ["N", 0.1667, 0.6667, 0.1257], ["N", 0.3333, 1.0, 0.1257], ["N", 0.1667, 0.1667, 0.1257], ["N", 0.3333, 0.5, 0.1257], ["N", 0.5, 0.8333, 0.1257], ["N", 0.5, 0.3333, 0.1257], ["N", 0.6667, 0.6667, 0.1257], ["N", 0.8333, 1.0, 0.1257], ["N", 0.6667, 0.1667, 0.1257], ["N", 0.8333, 0.5, 0.1257], ["N", 0.0, 0.8333, 0.1257], ["N", 1.0, 0.3333, 0.1257], ["Ga", 0.1667, 0.6667, 0.1679], ["Ga", 0.3333, 1.0, 0.1679], ["Ga", 0.1667, 0.1667, 0.1679], ["Ga", 0.3333, 0.5, 0.1679], ["Ga", 0.5, 0.8333, 0.1679], ["Ga", 0.5, 0.3333, 0.1679], ["Ga", 0.6667, 0.6667, 0.1679], ["Ga", 0.8333, 1.0, 0.1679], ["Ga", 0.6667, 0.1667, 0.1679], ["Ga", 0.8333, 0.5, 0.1679], ["Ga", 0.0, 0.8333, 0.1679], ["Ga", 1.0, 0.3333, 0.1679], ["N", 0.0, 0.5, 0.1816], ["N", 0.1667, 0.8333, 0.1816], ["N", 0.0, 0.0, 0.1816], ["N", 0.1667, 0.3333, 0.1816], ["N", 0.3333, 0.6667, 0.1816], ["N", 0.3333, 0.1667, 0.1816], ["N", 0.5, 0.5, 0.1816], ["N", 0.6667, 0.8333, 0.1816], ["N", 0.5, 0.0, 0.1816], ["N", 0.6667, 0.3333, 0.1816], ["N", 0.8333, 0.6667, 0.1816], ["N", 0.8333, 0.1667, 0.1816], ["Ga", 0.0, 0.5, 0.2238], ["Ga", 0.1667, 0.8333, 0.2238], ["Ga", 0.0, 0.0, 0.2238], ["Ga", 0.1667, 0.3333, 0.2238], ["Ga", 0.3333, 0.6667, 0.2238], ["Ga", 0.3333, 0.1667, 0.2238], ["Ga", 0.5, 0.5, 0.2238], ["Ga", 0.6667, 0.8333, 0.2238], ["Ga", 0.5, 0.0, 0.2238], ["Ga", 0.6667, 0.3333, 0.2238], ["Ga", 0.8333, 0.6667, 0.2238], ["Ga", 0.8333, 0.1667, 0.2238], ["N", 0.1667, 0.6667, 0.2376], ["N", 0.3333, 1.0, 0.2376], ["N", 0.1667, 0.1667, 0.2376], ["N", 0.3333, 0.5, 0.2376], ["N", 0.5, 0.8333, 0.2376], ["N", 0.5, 0.3333, 0.2376], ["N", 0.6667, 0.6667, 0.2376], ["N", 0.8333, 1.0, 0.2376], ["N", 0.6667, 0.1667, 0.2376], ["N", 0.8333, 0.5, 0.2376], ["N", 0.0, 0.8333, 0.2376], ["N", 1.0, 0.3333, 0.2376], ["H", 0.3333, 1.0, 0.2596], ["H", 0.1667, 0.1667, 0.2596], ["H", 0.3333, 0.5, 0.2596], ["H", 0.5, 0.8333, 0.2596], ["H", 0.6667, 0.6667, 0.2596], ["H", 0.6667, 0.1667, 0.2596], ["H", 0.8333, 0.5, 0.2596], ["H", 0.0, 0.8333, 0.2596], ["H", 1.0, 0.3333, 0.2596], ["O", 0.532, 0.8653, 0.9101], ["O", 0.0619, 0.6283, 0.8006], ["Si", 0.0502, 0.2117, 0.7653], ["O", 0.6724, 0.3437, 0.7388], ["O", 0.576, 0.0754, 0.8268], ["O", 0.7841, 0.182, 0.6442], ["Al", 0.6505, 0.3617, 0.7768], ["Al", 0.0437, 0.4178, 0.7192], ["Al", 0.3793, 0.6639, 0.7827], ["O", 0.5109, 0.5208, 0.9608], ["N", 0.8142, 0.8325, 0.8544], ["O", 0.9639, 0.2563, 0.7402], ["N", 0.7356, 0.0059, 0.6915], ["Al", 0.7687, 0.9513, 0.7736], ["Si", 0.8692, 0.9989, 0.84], ["O", 0.8787, 0.6569, 0.9613], ["Si", 0.4778, 0.3442, 0.6565], ["Al", 0.8619, 0.5003, 0.9463], ["O", 0.2697, 0.6072, 0.8156], ["Al", 0.9404, 0.2908, 0.8715], ["N", 0.3456, 0.6692, 0.6457], ["N", 0.8216, 0.1124, 0.8583], ["Al", 0.182, 0.1262, 0.7239], ["O", 0.3466, 0.8644, 0.8375], ["N", 0.1916, 0.8486, 0.9568], ["Al", 0.6488, 0.8277, 0.7139], ["N", 0.0479, 0.6246, 0.8597], ["O", 0.7803, 0.9816, 0.8109], ["Al", 0.6361, 0.0709, 0.6684], ["O", 0.3428, 0.0586, 0.9135], ["Al", 0.4218, 0.0549, 0.8434], ["O", 0.2883, 0.0812, 0.8366], ["N", 0.503, 0.5036, 0.6455], ["Si", 0.0061, 0.6641, 0.6571], ["Si", 0.1051, 0.6446, 0.7654], ["O", 0.3946, 0.5261, 0.7719], ["Al", 0.9263, 0.3312, 0.6604], ["O", 0.8032, 0.8135, 0.6937], ["Al", 0.7723, 0.1528, 0.7173], ["N", 0.8609, 0.185, 0.9563], ["Si", 0.3426, 0.0171, 0.9466], ["N", 0.7845, 0.3417, 0.7986], ["Al", 0.8437, 0.0025, 0.9454], ["N", 0.1037, 0.33, 0.6487], ["Al", 0.3912, 0.4575, 0.8558], ["N", 0.0499, 0.3473, 0.9067], ["Al", 0.3532, 0.7018, 0.7138], ["N", 0.3119, 0.2112, 0.646], ["N", 0.3109, 0.3614, 0.8222], ["Si", 0.9395, 0.6389, 0.887], ["Al", 0.7521, 0.6733, 0.7631], ["O", 0.4444, 0.033, 0.7693], ["O", 0.5021, 0.8355, 0.7321], ["N", 0.0224, 0.4981, 0.9582], ["O", 0.9786, 0.0228, 0.646], ["O", 0.9802, 0.6674, 0.6919], ["Al", 0.1626, 0.5478, 0.8801], ["N", 0.3542, 0.6857, 0.9605], ["Si", 0.3561, 0.1077, 0.7666], ["Al", 0.5244, 0.893, 0.8261], ["Al", 0.1907, 0.5151, 0.6609], ["O", 0.599, 0.3108, 0.6432], ["Al", 0.8189, 0.8121, 0.894], ["O", 0.7138, 0.34, 0.9597], ["O", 0.1952, 0.0237, 0.7777], ["O", 0.6944, 0.1719, 0.9068], ["Al", 0.5487, 0.5127, 0.9218], ["O", 0.8626, 0.4898, 0.9087], ["Si", 0.7396, 0.6582, 0.8455], ["Al", 0.5306, 0.945, 0.761], ["Al", 0.2167, 0.1843, 0.8418], ["O", 0.9121, 0.7974, 0.7798], ["Al", 0.2095, 0.3284, 0.9083], ["Al", 0.51, 0.6608, 0.6584], ["Al", 0.842, 0.4806, 0.7211], ["O", 0.4848, 0.9768, 0.6462], ["O", 0.8029, 0.5997, 0.8216], ["N", 0.9628, 0.7804, 0.9066], ["Al", 0.4315, 0.4149, 0.7893], ["O", 0.3472, 0.5843, 0.8722], ["O", 0.2013, 0.5244, 0.7007], ["Al", 0.9203, 0.7729, 0.7092], ["O", 0.952, 0.0462, 0.7675], ["Al", 0.5091, 0.853, 0.947], ["Al", 0.3457, 0.5163, 0.953], ["Al", 0.4071, 0.2141, 0.8936], ["Al", 0.5299, 0.238, 0.7132], ["O", 0.0493, 0.9336, 0.7289], ["Al", 0.8178, 0.933, 0.6666], ["O", 0.8169, 0.6259, 0.7324], ["N", 0.9733, 0.9627, 0.9587], ["O", 0.6271, 0.5109, 0.7794], ["O", 0.1967, 0.241, 0.7522], ["Al", 0.7489, 0.2086, 0.8304], ["N", 0.0187, 0.5193, 0.6476], ["Si", 0.0205, 0.344, 0.944], ["N", 0.8779, 0.3451, 0.6986], ["O", 0.7816, 0.5938, 0.8739], ["O", 0.8092, 0.9644, 0.9081], ["N", 0.8164, 0.3527, 0.8572], ["Al", 0.1419, 0.1863, 0.6589], ["O", 0.1207, 0.1671, 0.6951], ["O", 0.0373, 0.0916, 0.8388], ["Al", 0.6904, 0.323, 0.8868], ["O", 0.5007, 0.3436, 0.6913], ["O", 0.3054, 0.8058, 0.695], ["Al", 0.5076, 0.7274, 0.8855], ["N", 0.5253, 0.8345, 0.7905], ["O", 0.8832, 0.679, 0.6424], ["O", 0.5678, 0.575, 0.848], ["N", 0.9819, 0.4996, 0.7479], ["O", 0.6662, 0.821, 0.6441], ["O", 0.0993, 0.4041, 0.8525], ["O", 0.3719, 0.4765, 0.9178], ["O", 0.1621, 0.8016, 0.6454], ["O", 0.1978, 0.6581, 0.9091], ["Al", 0.1881, 0.7063, 0.83], ["O", 0.5195, 0.195, 0.8694], ["Si", 0.0567, 0.8898, 0.7633], ["Al", 0.8875, 0.5039, 0.8291], ["O", 0.3417, 0.1446, 0.9636], ["O", 0.2564, 0.6603, 0.7564], ["Al", 0.19, 0.6769, 0.945], ["O", 0.5005, 0.6851, 0.6956], ["N", 0.1721, 0.3526, 0.9575], ["O", 0.5661, 0.3701, 0.9087], ["O", 0.7142, 0.0662, 0.7537], ["O", 0.5797, 0.8663, 0.8603], ["O", 0.1195, 0.7884, 0.7554], ["Al", 0.1777, 0.4175, 0.8175], ["Al", 0.6881, 0.0084, 0.8877], ["N", 0.503, 0.0176, 0.9578], ["N", 0.2909, 0.2786, 0.8794], ["N", 0.0452, 0.3154, 0.7916], ["O", 0.7121, 0.8013, 0.7496], ["Al", 0.6839, 0.1743, 0.9449], ["O", 0.6024, 0.138, 0.701], ["O", 0.629, 0.6806, 0.9048], ["Al", 0.0107, 0.8308, 0.9438], ["Al", 0.3296, 0.823, 0.659], ["Al", 0.9203, 0.3509, 0.7741], ["O", 0.3551, 0.1428, 0.7316], ["O", 0.4552, 0.2616, 0.7825], ["O", 0.6723, 0.8863, 0.9623]]}, "structure_after_r2scan": {"lattice_angstrom": [[9.567, 5.524, 0.0], [-9.567, 5.524, 0.0], [0.0, 0.0, 46.419]], "sites_fractional": [["Ga", 0.9958, 0.5016, 0.6046], ["Ga", 0.1598, 0.8323, 0.6033], ["Ga", 0.9897, 0.0001, 0.6047], ["Ga", 0.1522, 0.3328, 0.6066], ["Ga", 0.329, 0.6629, 0.6041], ["Ga", 0.3233, 0.1717, 0.6066], ["Ga", 0.4923, 0.4958, 0.6048], ["Ga", 0.6606, 0.8299, 0.6033], ["Ga", 0.4925, 0.9981, 0.6044], ["Ga", 0.6503, 0.33, 0.6049], ["Ga", 0.8285, 0.6639, 0.604], ["Ga", 0.8192, 0.1663, 0.6035], ["N", 0.1625, 0.6668, 0.59], ["N", 0.3265, 0.0015, 0.5922], ["N", 0.1536, 0.1664, 0.5911], ["N", 0.3227, 0.4944, 0.5906], ["N", 0.4949, 0.8327, 0.5904], ["N", 0.4892, 0.3313, 0.589], ["N", 0.6634, 0.6653, 0.5903], ["N", 0.824, 0.0008, 0.591], ["N", 0.654, 0.1645, 0.5904], ["N", 0.825, 0.4945, 0.5912], ["N", 0.9953, 0.8363, 0.5907], ["N", 0.9876, 0.3319, 0.5906], ["Ga", 0.1664, 0.6663, 0.5483], ["Ga", 0.3328, 0.0013, 0.5493], ["Ga", 0.1656, 0.1674, 0.5493], ["Ga", 0.3318, 0.4984, 0.549], ["Ga", 0.4993, 0.8333, 0.5485], ["Ga", 0.4985, 0.3332, 0.5483], ["Ga", 0.6661, 0.6657, 0.5486], ["Ga", 0.8325, 0.0003, 0.5486], ["Ga", 0.6647, 0.1668, 0.5485], ["Ga", 0.832, 0.4986, 0.549], ["Ga", 0.9995, 0.8342, 0.5485], ["Ga", 0.9993, 0.3335, 0.5487], ["N", 0.0, 0.5, 0.5347], ["N", 0.1667, 0.8333, 0.5347], ["N", 0.0, 0.0, 0.5347], ["N", 0.1667, 0.3333, 0.5347], ["N", 0.3333, 0.6667, 0.5347], ["N", 0.3333, 0.1667, 0.5347], ["N", 0.5, 0.5, 0.5347], ["N", 0.6667, 0.8333, 0.5347], ["N", 0.5, 0.0, 0.5347], ["N", 0.6667, 0.3333, 0.5347], ["N", 0.8333, 0.6667, 0.5347], ["N", 0.8333, 0.1667, 0.5347], ["Ga", 0.0, 0.5, 0.4925], ["Ga", 0.1667, 0.8333, 0.4925], ["Ga", 0.0, 0.0, 0.4925], ["Ga", 0.1667, 0.3333, 0.4925], ["Ga", 0.3333, 0.6667, 0.4925], ["Ga", 0.3333, 0.1667, 0.4925], ["Ga", 0.5, 0.5, 0.4925], ["Ga", 0.6667, 0.8333, 0.4925], ["Ga", 0.5, 0.0, 0.4925], ["Ga", 0.6667, 0.3333, 0.4925], ["Ga", 0.8333, 0.6667, 0.4925], ["Ga", 0.8333, 0.1667, 0.4925], ["N", 0.1667, 0.6667, 0.4787], ["N", 0.3333, 1.0, 0.4787], ["N", 0.1667, 0.1667, 0.4787], ["N", 0.3333, 0.5, 0.4787], ["N", 0.5, 0.8333, 0.4787], ["N", 0.5, 0.3333, 0.4787], ["N", 0.6667, 0.6667, 0.4787], ["N", 0.8333, 1.0, 0.4787], ["N", 0.6667, 0.1667, 0.4787], ["N", 0.8333, 0.5, 0.4787], ["N", 0.0, 0.8333, 0.4787], ["N", 1.0, 0.3333, 0.4787], ["Ga", 0.1667, 0.6667, 0.4366], ["Ga", 0.3333, 1.0, 0.4366], ["Ga", 0.1667, 0.1667, 0.4366], ["Ga", 0.3333, 0.5, 0.4366], ["Ga", 0.5, 0.8333, 0.4366], ["Ga", 0.5, 0.3333, 0.4366], ["Ga", 0.6667, 0.6667, 0.4366], ["Ga", 0.8333, 1.0, 0.4366], ["Ga", 0.6667, 0.1667, 0.4366], ["Ga", 0.8333, 0.5, 0.4366], ["Ga", 0.0, 0.8333, 0.4366], ["Ga", 1.0, 0.3333, 0.4366], ["N", 0.0, 0.5, 0.4228], ["N", 0.1667, 0.8333, 0.4228], ["N", 0.0, 0.0, 0.4228], ["N", 0.1667, 0.3333, 0.4228], ["N", 0.3333, 0.6667, 0.4228], ["N", 0.3333, 0.1667, 0.4228], ["N", 0.5, 0.5, 0.4228], ["N", 0.6667, 0.8333, 0.4228], ["N", 0.5, 0.0, 0.4228], ["N", 0.6667, 0.3333, 0.4228], ["N", 0.8333, 0.6667, 0.4228], ["N", 0.8333, 0.1667, 0.4228], ["Ga", 0.0, 0.5, 0.3806], ["Ga", 0.1667, 0.8333, 0.3806], ["Ga", 0.0, 0.0, 0.3806], ["Ga", 0.1667, 0.3333, 0.3806], ["Ga", 0.3333, 0.6667, 0.3806], ["Ga", 0.3333, 0.1667, 0.3806], ["Ga", 0.5, 0.5, 0.3806], ["Ga", 0.6667, 0.8333, 0.3806], ["Ga", 0.5, 0.0, 0.3806], ["Ga", 0.6667, 0.3333, 0.3806], ["Ga", 0.8333, 0.6667, 0.3806], ["Ga", 0.8333, 0.1667, 0.3806], ["N", 0.1667, 0.6667, 0.3668], ["N", 0.3333, 1.0, 0.3668], ["N", 0.1667, 0.1667, 0.3668], ["N", 0.3333, 0.5, 0.3668], ["N", 0.5, 0.8333, 0.3668], ["N", 0.5, 0.3333, 0.3668], ["N", 0.6667, 0.6667, 0.3668], ["N", 0.8333, 1.0, 0.3668], ["N", 0.6667, 0.1667, 0.3668], ["N", 0.8333, 0.5, 0.3668], ["N", 0.0, 0.8333, 0.3668], ["N", 1.0, 0.3333, 0.3668], ["H", 0.3333, 1.0, 0.3449], ["H", 0.1667, 0.1667, 0.3449], ["H", 0.3333, 0.5, 0.3449], ["H", 0.5, 0.8333, 0.3449], ["H", 0.6667, 0.6667, 0.3449], ["H", 0.6667, 0.1667, 0.3449], ["H", 0.8333, 0.5, 0.3449], ["H", 0.0, 0.8333, 0.3449], ["H", 1.0, 0.3333, 0.3449], ["Ga", 0.011, 0.4992, 0.9999], ["Ga", 0.1773, 0.8373, 0.9992], ["Ga", 0.0068, 0.9972, 0.9976], ["Ga", 0.1708, 0.3299, 0.9999], ["Ga", 0.3433, 0.6717, 0.0013], ["Ga", 0.3382, 0.1661, 0.0013], ["Ga", 0.5144, 0.5039, 0.0005], ["Ga", 0.6769, 0.8411, 0.0011], ["Ga", 0.5054, 0.0043, 0.0001], ["Ga", 0.6767, 0.3345, 0.0001], ["Ga", 0.8469, 0.6698, 0.0003], ["Ga", 0.8461, 0.1701, 0.9991], ["N", 0.1738, 0.6686, 0.0137], ["N", 0.3403, 0.0002, 0.0151], ["N", 0.1712, 0.1653, 0.0137], ["N", 0.3434, 0.5011, 0.0133], ["N", 0.5084, 0.8387, 0.0145], ["N", 0.5099, 0.3353, 0.0131], ["N", 0.6791, 0.6727, 0.0128], ["N", 0.8437, 0.0049, 0.0141], ["N", 0.6758, 0.1681, 0.0131], ["N", 0.8418, 0.5, 0.0137], ["N", 0.0108, 0.8343, 0.0141], ["N", 0.0071, 0.3341, 0.0147], ["Ga", 0.167, 0.6673, 0.0558], ["Ga", 0.3337, 0.9992, 0.0564], ["Ga", 0.1662, 0.1659, 0.0556], ["Ga", 0.334, 0.4997, 0.0557], ["Ga", 0.5009, 0.8345, 0.0563], ["Ga", 0.5012, 0.3334, 0.0558], ["Ga", 0.6687, 0.6679, 0.0558], ["Ga", 0.8355, 0.0015, 0.0558], ["Ga", 0.668, 0.1665, 0.0556], ["Ga", 0.8346, 0.5, 0.0559], ["Ga", 0.0019, 0.8343, 0.0557], ["Ga", 0.0005, 0.3332, 0.0562], ["N", 0.0, 0.5, 0.0697], ["N", 0.1667, 0.8333, 0.0697], ["N", 0.0, 0.0, 0.0697], ["N", 0.1667, 0.3333, 0.0697], ["N", 0.3333, 0.6667, 0.0697], ["N", 0.3333, 0.1667, 0.0697], ["N", 0.5, 0.5, 0.0697], ["N", 0.6667, 0.8333, 0.0697], ["N", 0.5, 0.0, 0.0697], ["N", 0.6667, 0.3333, 0.0697], ["N", 0.8333, 0.6667, 0.0697], ["N", 0.8333, 0.1667, 0.0697], ["Ga", 0.0, 0.5, 0.1119], ["Ga", 0.1667, 0.8333, 0.1119], ["Ga", 0.0, 0.0, 0.1119], ["Ga", 0.1667, 0.3333, 0.1119], ["Ga", 0.3333, 0.6667, 0.1119], ["Ga", 0.3333, 0.1667, 0.1119], ["Ga", 0.5, 0.5, 0.1119], ["Ga", 0.6667, 0.8333, 0.1119], ["Ga", 0.5, 0.0, 0.1119], ["Ga", 0.6667, 0.3333, 0.1119], ["Ga", 0.8333, 0.6667, 0.1119], ["Ga", 0.8333, 0.1667, 0.1119], ["N", 0.1667, 0.6667, 0.1257], ["N", 0.3333, 1.0, 0.1257], ["N", 0.1667, 0.1667, 0.1257], ["N", 0.3333, 0.5, 0.1257], ["N", 0.5, 0.8333, 0.1257], ["N", 0.5, 0.3333, 0.1257], ["N", 0.6667, 0.6667, 0.1257], ["N", 0.8333, 1.0, 0.1257], ["N", 0.6667, 0.1667, 0.1257], ["N", 0.8333, 0.5, 0.1257], ["N", 0.0, 0.8333, 0.1257], ["N", 1.0, 0.3333, 0.1257], ["Ga", 0.1667, 0.6667, 0.1679], ["Ga", 0.3333, 1.0, 0.1679], ["Ga", 0.1667, 0.1667, 0.1679], ["Ga", 0.3333, 0.5, 0.1679], ["Ga", 0.5, 0.8333, 0.1679], ["Ga", 0.5, 0.3333, 0.1679], ["Ga", 0.6667, 0.6667, 0.1679], ["Ga", 0.8333, 1.0, 0.1679], ["Ga", 0.6667, 0.1667, 0.1679], ["Ga", 0.8333, 0.5, 0.1679], ["Ga", 0.0, 0.8333, 0.1679], ["Ga", 1.0, 0.3333, 0.1679], ["N", 0.0, 0.5, 0.1816], ["N", 0.1667, 0.8333, 0.1816], ["N", 0.0, 0.0, 0.1816], ["N", 0.1667, 0.3333, 0.1816], ["N", 0.3333, 0.6667, 0.1816], ["N", 0.3333, 0.1667, 0.1816], ["N", 0.5, 0.5, 0.1816], ["N", 0.6667, 0.8333, 0.1816], ["N", 0.5, 0.0, 0.1816], ["N", 0.6667, 0.3333, 0.1816], ["N", 0.8333, 0.6667, 0.1816], ["N", 0.8333, 0.1667, 0.1816], ["Ga", 0.0, 0.5, 0.2238], ["Ga", 0.1667, 0.8333, 0.2238], ["Ga", 0.0, 0.0, 0.2238], ["Ga", 0.1667, 0.3333, 0.2238], ["Ga", 0.3333, 0.6667, 0.2238], ["Ga", 0.3333, 0.1667, 0.2238], ["Ga", 0.5, 0.5, 0.2238], ["Ga", 0.6667, 0.8333, 0.2238], ["Ga", 0.5, 0.0, 0.2238], ["Ga", 0.6667, 0.3333, 0.2238], ["Ga", 0.8333, 0.6667, 0.2238], ["Ga", 0.8333, 0.1667, 0.2238], ["N", 0.1667, 0.6667, 0.2376], ["N", 0.3333, 1.0, 0.2376], ["N", 0.1667, 0.1667, 0.2376], ["N", 0.3333, 0.5, 0.2376], ["N", 0.5, 0.8333, 0.2376], ["N", 0.5, 0.3333, 0.2376], ["N", 0.6667, 0.6667, 0.2376], ["N", 0.8333, 1.0, 0.2376], ["N", 0.6667, 0.1667, 0.2376], ["N", 0.8333, 0.5, 0.2376], ["N", 0.0, 0.8333, 0.2376], ["N", 1.0, 0.3333, 0.2376], ["H", 0.3333, 1.0, 0.2596], ["H", 0.1667, 0.1667, 0.2596], ["H", 0.3333, 0.5, 0.2596], ["H", 0.5, 0.8333, 0.2596], ["H", 0.6667, 0.6667, 0.2596], ["H", 0.6667, 0.1667, 0.2596], ["H", 0.8333, 0.5, 0.2596], ["H", 0.0, 0.8333, 0.2596], ["H", 1.0, 0.3333, 0.2596], ["O", 0.5341, 0.8604, 0.91], ["O", 0.0643, 0.6252, 0.8001], ["Si", 0.0351, 0.1993, 0.766], ["O", 0.6683, 0.3364, 0.7389], ["O", 0.5824, 0.0726, 0.8249], ["O", 0.7823, 0.1803, 0.6439], ["Al", 0.6477, 0.3574, 0.7769], ["Al", 0.0389, 0.41, 0.7194], ["Al", 0.3794, 0.6572, 0.782], ["O", 0.5108, 0.5155, 0.9601], ["N", 0.8194, 0.8302, 0.8541], ["O", 0.9534, 0.2485, 0.7404], ["N", 0.733, 0.0038, 0.6912], ["Al", 0.7473, 0.9372, 0.7743], ["Si", 0.8704, 0.9955, 0.84], ["O", 0.8808, 0.6533, 0.9609], ["Si", 0.4759, 0.3407, 0.6565], ["Al", 0.8637, 0.4973, 0.9456], ["O", 0.2698, 0.5992, 0.8146], ["Al", 0.9413, 0.2875, 0.8717], ["N", 0.3442, 0.6649, 0.6453], ["N", 0.8249, 0.1095, 0.8583], ["Al", 0.1732, 0.1181, 0.7243], ["O", 0.3535, 0.8595, 0.8357], ["N", 0.1936, 0.845, 0.9562], ["Al", 0.6445, 0.8244, 0.7134], ["N", 0.0527, 0.6224, 0.859], ["O", 0.7642, 0.9677, 0.8125], ["Al", 0.6342, 0.0698, 0.6685], ["O", 0.3432, 0.0543, 0.9129], ["Al", 0.4247, 0.046, 0.8412], ["O", 0.2953, 0.0782, 0.833], ["N", 0.5033, 0.5008, 0.6451], ["Si", 0.0065, 0.6624, 0.6568], ["Si", 0.1046, 0.6404, 0.7649], ["O", 0.3942, 0.5218, 0.769], ["Al", 0.9246, 0.3281, 0.6605], ["O", 0.7986, 0.8086, 0.6927], ["Al", 0.7663, 0.1476, 0.7178], ["N", 0.8625, 0.1811, 0.9559], ["Si", 0.3435, 0.0141, 0.9461], ["N", 0.7826, 0.3406, 0.7985], ["Al", 0.845, 0.998, 0.9451], ["N", 0.1019, 0.3269, 0.6483], ["Al", 0.3976, 0.4548, 0.8531], ["N", 0.0525, 0.3417, 0.9067], ["Al", 0.3484, 0.6938, 0.7138], ["N", 0.3102, 0.2093, 0.6454], ["N", 0.3105, 0.3568, 0.8202], ["Si", 0.9436, 0.6358, 0.8864], ["Al", 0.7461, 0.6667, 0.7617], ["O", 0.4274, 0.017, 0.7697], ["O", 0.4973, 0.8343, 0.7306], ["N", 0.0237, 0.495, 0.9575], ["O", 0.9756, 0.021, 0.6453], ["O", 0.9808, 0.6685, 0.6912], ["Al", 0.1657, 0.5486, 0.8788], ["N", 0.3557, 0.6801, 0.9596], ["Si", 0.3479, 0.1005, 0.7668], ["Al", 0.551, 0.8964, 0.8244], ["Al", 0.1893, 0.5116, 0.6611], ["O", 0.5963, 0.307, 0.6428], ["Al", 0.82, 0.805, 0.8937], ["O", 0.7153, 0.3372, 0.9592], ["O", 0.1855, 0.0178, 0.777], ["O", 0.6959, 0.1673, 0.9064], ["Al", 0.5472, 0.504, 0.9212], ["O", 0.866, 0.4878, 0.9081], ["Si", 0.7452, 0.6568, 0.8447], ["Al", 0.5204, 0.9385, 0.7599], ["Al", 0.2191, 0.177, 0.839], ["O", 0.9058, 0.7872, 0.7785], ["Al", 0.2133, 0.3303, 0.9021], ["Al", 0.5089, 0.6572, 0.6582], ["Al", 0.8367, 0.4725, 0.7211], ["O", 0.4832, 0.9726, 0.646], ["O", 0.8087, 0.5994, 0.8207], ["N", 0.9671, 0.7777, 0.9061], ["Al", 0.4296, 0.4117, 0.7874], ["O", 0.3506, 0.5776, 0.8717], ["O", 0.1973, 0.5149, 0.7009], ["Al", 0.9141, 0.7667, 0.7084], ["O", 0.9316, 0.0357, 0.7685], ["Al", 0.5099, 0.849, 0.9468], ["Al", 0.3434, 0.5071, 0.9524], ["Al", 0.4083, 0.2071, 0.892], ["Al", 0.5237, 0.2326, 0.7135], ["O", 0.0412, 0.9261, 0.7288], ["Al", 0.8155, 0.9312, 0.6665], ["O", 0.8102, 0.6177, 0.731], ["N", 0.9727, 0.9562, 0.9586], ["O", 0.624, 0.506, 0.7788], ["O", 0.1811, 0.2292, 0.7523], ["Al", 0.7524, 0.2088, 0.8298], ["N", 0.0181, 0.5166, 0.6473], ["Si", 0.0247, 0.3398, 0.9442], ["N", 0.874, 0.3411, 0.6984], ["O", 0.7867, 0.5933, 0.8731], ["O", 0.8102, 0.9575, 0.908], ["N", 0.8198, 0.3505, 0.8568], ["Al", 0.1403, 0.1832, 0.6589], ["O", 0.1159, 0.1581, 0.6948], ["O", 0.0381, 0.087, 0.8359], ["Al", 0.69, 0.3144, 0.8857], ["O", 0.4979, 0.3388, 0.6912], ["O", 0.2946, 0.7915, 0.6944], ["Al", 0.5091, 0.7234, 0.8853], ["N", 0.5294, 0.8289, 0.7884], ["O", 0.8844, 0.6766, 0.6415], ["O", 0.5731, 0.5727, 0.8455], ["N", 0.9801, 0.4958, 0.7475], ["O", 0.6642, 0.8182, 0.6437], ["O", 0.1031, 0.3983, 0.853], ["O", 0.3689, 0.463, 0.9175], ["O", 0.1622, 0.7989, 0.6446], ["O", 0.2002, 0.6531, 0.9086], ["Al", 0.1943, 0.7041, 0.829], ["O", 0.5201, 0.1851, 0.8681], ["Si", 0.0511, 0.8803, 0.7628], ["Al", 0.8907, 0.5026, 0.8288], ["O", 0.3412, 0.1408, 0.9631], ["O", 0.2561, 0.6569, 0.7558], ["Al", 0.1912, 0.6718, 0.9444], ["O", 0.4969, 0.6799, 0.6953], ["N", 0.1719, 0.3517, 0.9595], ["O", 0.5665, 0.3636, 0.9071], ["O", 0.7027, 0.0608, 0.7535], ["O", 0.5827, 0.8615, 0.8602], ["O", 0.1183, 0.7837, 0.7546], ["Al", 0.1744, 0.4097, 0.8172], ["Al", 0.6907, 0.0033, 0.8874], ["N", 0.5035, 0.0145, 0.9572], ["N", 0.2966, 0.2737, 0.8759], ["N", 0.0376, 0.3091, 0.7918], ["O", 0.7057, 0.794, 0.7485], ["Al", 0.6857, 0.1713, 0.9444], ["O", 0.5959, 0.1335, 0.7007], ["O", 0.6276, 0.6714, 0.9038], ["Al", 0.0123, 0.827, 0.9433], ["Al", 0.328, 0.8185, 0.659], ["Al", 0.9163, 0.3483, 0.7741], ["O", 0.348, 0.1363, 0.7316], ["O", 0.4513, 0.2563, 0.7813], ["O", 0.6733, 0.8838, 0.962]]}, "definitions": "The barrier for holes is the channel's valence edge less the insulator's, and that for electrons is the insulator's conduction edge less the channel's. By our own rule, the glass's valence edge passes over one filled level for every 20 anions, which in oxides usually puts it 0.2 to 0.7 eV under the highest, and with nitrogen can put it further. Its conduction edge passes over up to as many empty levels that are spread over fewer than ten atoms.", "run_times": ["r²SCAN and HSE06 on the channel's crystal (4 atoms): 11 s on 16 vCPUs (Intel Xeon).", "melt, quench and vibrations of the glass with PET-MAD, 6 runs (127 atoms): 1,505 to 2,962 s each on 4 vCPUs (AMD EPYC, Intel Xeon).", "r²SCAN relaxation of the glass in the DFT code, 6 runs (127 atoms): 155 to 329 s each on 16 vCPUs (Intel Xeon).", "levels of the glass in the DFT code, once with HSE06 and twice with dielectric-dependent PBE0, 6 runs (127 atoms): 204 to 456 s each on 16 vCPUs (Intel Xeon).", "melt and quench of the insulator on the channel with PET-MAD, 10 runs (312 atoms): 1,148 to 1,841 s each on 16 vCPUs (AMD EPYC).", "r²SCAN relaxation of the stack in the DFT code, 10 runs (402 atoms): 343 to 545 s each on 16 vCPUs (AMD EPYC, Intel Xeon)."]}